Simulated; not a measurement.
{"formula": "Mn2Pt2O7", "space_group": "Fd-3m", "property": "orbital make-up of the electronic states", "method": {"name": "r²SCAN+U (U = 1.7 eV on Mn), with Löwdin's projections of the states", "program": "our DFT code", "known_error": "In our tests on eleven compounds of Cr to Ni, VASP's U, which acts on other orbitals than our DFT code's, gave the d states 1 to 9 points more of the valence edge, in one made the lowest empty state another band's, and moved the d states' centre up by up to 0.4 eV and the anion's p down by up to 0.6 in the five where those were compared, while another choice of orbitals often changes a share by 10 to 60% of itself."}, "notes": ["Our DFT code projects the states on free atoms' orbitals, made orthogonal by Löwdin's method, and our own script averages over energy, so counts and shares are approximate.", "A shell's centre is the mean energy of the middle 80% of its filled states, over all its element's atoms, and its marks are the means around their 10% and 90% points. Its count includes its share of the bonds, so a formally empty shell has one too.", "What a shell has below the lowest energy that is counted, as in the 2s bands of N, O and F, is left out, so its count can be short.", "Energies are from the Fermi level, and states are counted down to −12 eV. A shell may have gaps between its marks, so its centre is a mean and needn't be a level. Weight in a distant band can pull a mark far out, and the centre too.", "The U lowers the filled states of the shell that it acts on and raises the empty ones, so these figures depend on its size.", "Densities of states are of both spins, and are converged to about 5%, except beside narrow peaks and in dips. Those at the Fermi level are averaged over about 0.1 eV, so beside a steep edge they take in its tail.", "The rest of the states lies in shells that aren't named, such as most elements' outer s, or in no orbital, as between the atoms. Most metals' empty p shells aren't projected on, so their neighbours' counts and shares take in part of that weight.", "These states are calculated without spin–orbit coupling, which would split Pt 5d.", "The remaining notes are on the crystal's structure and ground state.", "r²SCAN+U can choose the wrong magnetic order, or give one to a crystal that really has none."], "caution": "The crystal's structure or ground state is in some doubt; see the notes after the results.", "structure": {"origin_choice": 2, "cell": {"a": 9.798}, "sites": [["Mn", "16c", 0, 0, 0], ["Pt", "16d", 0.5, 0.5, 0.5], ["O", "8a", 0.125, 0.125, 0.125], ["O", "48f", 0.4038, 0.125, 0.125]], "relaxed_in": "r²SCAN+U (U = 1.7 eV on Mn)", "starting_structure": "a calculated one from the Alexandria database"}, "values": {"filled_shells": {"Mn 3d": {"electrons_per_atom": 5.0, "centre_eV": -3.32, "lower_mark_eV": -5.3, "upper_mark_eV": -1.2}, "Pt 5d": {"electrons_per_atom": 7.5, "centre_eV": -3.99, "lower_mark_eV": -7.6, "upper_mark_eV": -0.8}, "O 2p": {"electrons_per_atom": 4.9, "centre_eV": -3.87, "lower_mark_eV": -7.2, "upper_mark_eV": -1.0}}, "states_at_the_fermi_level_per_eV_per_atom": 0.25, "mean_states_per_eV_per_atom_in_ranges_from_the_fermi_level": {"−1.5 to 0 eV": 0.69, "−0.3 to 0 eV": 0.33, "0 to 0.3 eV": 0.17, "0 to 1.5 eV": 0.12}, "shares_at_the_fermi_level_percent": {"O 2p": 61, "Pt 5d": 22, "Mn 3d": 14, "the rest": 2}, "states_at_the_fermi_level_per_eV_per_atom_of_its_element": {"Mn 3d": 0.2, "Pt 5d": 0.31, "O 2p": 0.24}}, "ground_state": {"method": "r²SCAN+U", "program": "our DFT code", "energy_above_hull_meV_per_atom": 58, "magnetic_order": "ferromagnetic"}, "notes_on_the_results": {"notes": ["Within 1.5 eV of the Fermi level the density of states, per eV and atom and averaged over about 0.1 eV, is highest (1.03) at −1.30 eV. Within 1.5 eV of the Fermi level it is lowest (0.000) at the upper end of that range.", "The remaining notes are on the crystal's structure and ground state.", "The Mn ions lie on a symmetry axis and, by a rough count from the net moment, may have their d level partly filled, and no run started from a Jahn–Teller distortion that alternates from ion to ion. So r²SCAN+U could have missed a gap that needs such a distortion, or an order of the orbitals or charges.", "The electrons with a U may settle in several states, and this is the lowest that a search found in this cell.", "The crystal comes out as a metal with its U, which suits insulators: a U favours moments, and an order of charges or orbitals that would open a gap can be missed."]}, "run_times": {"this_property": ["Our DFT code, r²SCAN+U single point with density of states (22 atoms, 7×7×7 k-mesh, 12×12×12 k-mesh for the density of states, spin-polarised): 46 s on 16 vCPUs (AMD EPYC)."]}}